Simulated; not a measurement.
{"formula": "RbKHg2Br6", "space_group": "R3", "property": "electric field gradients and quadrupole couplings", "method": {"name": "r²SCAN+rVV10", "program": "dft", "known_error": "These runs use's own PAW data, which differ from the ground state's."}, "notes": ["The gradients are for atoms at rest. Vzz is the tensor's principal value of largest size. A coupling is the size of eQVzz/h, for the isotope's tabulated quadrupole moment Q (Stone, IAEA, INDC(NDS)-0833, 2021). A site's number counts its element's sites in the structure's order.", "Spin–orbit coupling is left out, which can move the gradients at and beside Hg. In our tests it moved some heavy elements' by next to nothing, and Bi's in Bi₂Se₃ by over half."], "caution": "The crystal's structure or ground state is in some doubt; see the notes after the results.", "structure": {"cell": {"a": 7.833, "c": 18.321}, "sites": [["Rb", "3a", 0, 0, 0], ["K", "3a", 0, 0, 0.4871], ["Hg", "3a", 0, 0, 0.2486], ["Hg", "3a", 0, 0, 0.7503], ["Br", "9b", 0.0038, 0.5835, 0.504], ["Br", "9b", 0.0056, 0.4333, 0.0047]], "relaxed_in": "r²SCAN+rVV10", "starting_structure": "a calculated one from the Alexandria database"}, "values": {"sites": {"Rb": {"Vzz_1e21_V_per_m2": 2.25, "asymmetry": 0.0, "isotope": "87Rb", "quadrupole_coupling_size_MHz": 7.25, "highest_NQR_line_MHz": 3.63}, "K": {"Vzz_1e21_V_per_m2": 0.9, "asymmetry": 0.0, "isotope": "39K", "quadrupole_coupling_size_MHz": 1.31, "highest_NQR_line_MHz": 0.656}, "Hg1": {"Vzz_1e21_V_per_m2": 3.22, "asymmetry": 0.0, "Vzz_axis": "along c", "isotope": "201Hg", "quadrupole_coupling_size_MHz": 30.1, "highest_NQR_line_MHz": 15.1}, "Hg2": {"Vzz_1e21_V_per_m2": 3.46, "asymmetry": 0.0, "Vzz_axis": "along c", "isotope": "201Hg", "quadrupole_coupling_size_MHz": 32.4, "highest_NQR_line_MHz": 16.2}, "Br1": {"Vzz_1e21_V_per_m2": 31.0, "asymmetry": 0.17, "isotope": "79Br", "quadrupole_coupling_size_MHz": 231, "highest_NQR_line_MHz": 116}, "Br2": {"Vzz_1e21_V_per_m2": 32.4, "asymmetry": 0.07, "isotope": "79Br", "quadrupole_coupling_size_MHz": 242, "highest_NQR_line_MHz": 121}}}, "ground_state": {"method": "r²SCAN+rVV10", "program": "dft", "energy_above_hull_meV_per_atom": 47, "magnetic_order": "none"}, "notes_on_the_results": {"notes": ["We haven't compared a gradient at Hg1 and Hg2 with measurement, so the known error doesn't cover it.", "The remaining notes are on the crystal's structure and ground state.", "The crystal's relaxation moved far from the starting structure.", "In r²SCAN+rVV10, a gap as narrow as this crystal's is often half the real one, or less."]}, "run_times": {"this_property": ["r²SCAN+rVV10 single point with electric field gradients (10 atoms, 5×5×5 k-mesh): 29 s on 4 vCPUs (Intel Xeon)."]}}